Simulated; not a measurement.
{"formula": "MgCo2V2O8", "space_group": "C2/m", "property": "dielectric response", "method": {"name": "r²SCAN+U (U = 2.3 eV on Co and 1 eV on V) finite displacements for the vibrations and the Born charges, by forces and Berry phases, and HSE06 perturbation theory for the electronic permittivity, at 0 K, in its magnetic order", "program": "dft", "known_error": "In our tests of this method on magnetic insulators in which HSE06 gave a value, most of them with a U, the electronic permittivity was typically 5% from the measured one (12 crystals, whose mean errors reached 10%), and the static one typically 7% (15, many measured at room temperature, whose mean errors reached 21%)."}, "notes": ["Perturbation theory here doesn't take r²SCAN with spin, so the electronic permittivity is HSE06's, on the same structure.", "The indices and the reflectance, at normal incidence, hold well below the gap and above the vibrations, and the polarisability is by Clausius and Mossotti's relation. A single permittivity is a mean over directions, and the single index and the reflectance follow from the mean electronic permittivity. The principal indices are listed lowest first, and the birefringence is their spread.", "Tensors have x along a and y in the plane of a and b, and a Born tensor is that of the atom at its site's listed position, with a row for each direction of the field. An element's sites are numbered in the structure's order.", "The listed frequencies are harmonic, at Γ and transverse, with each degenerate set given once. Stability away from Γ wasn't calculated.", "The remaining notes are on the crystal's structure and ground state.", "In our tests on oxides, the gap in r²SCAN with a U missed measured ones by 0.5 eV on average, and was about as often too wide as too narrow.", "r²SCAN+U can choose the wrong magnetic order, or give one to a crystal that really has none."], "caution": "The crystal's structure or ground state is in some doubt; see the notes after the results.", "values": {"static_permittivity": 9.43, "electronic_permittivity": 4.17, "ionic_permittivity": 5.26, "refractive_index": 2.04, "principal_refractive_indices": [1.974, 2.036, 2.111], "birefringence": 0.137, "reflectance_below_the_gap": 0.117, "electronic_polarisability_Å3_per_formula_unit": 17.5, "static_permittivity_tensor": [[10.0, 0, -0.69], [0, 8.69, 0], [-0.69, 0, 9.59]], "electronic_permittivity_tensor": [[4.18, 0, -0.09], [0, 3.9, 0], [-0.09, 0, 4.43]], "born_charges_e": [{"site": "Mg", "mean": 2.48, "tensor": [[2.7, 0, 0.18], [0, 3.17, 0], [0.2, 0, 1.58]]}, {"site": "Co", "mean": 2.46, "tensor": [[2.37, -0.67, -0.14], [-0.75, 2.12, -0.47], [-0.19, -0.55, 2.89]]}, {"site": "V", "mean": 3.7, "tensor": [[3.95, 0, -0.2], [0, 3.27, 0], [-0.25, 0, 3.89]]}, {"site": "O1", "mean": -2.13, "tensor": [[-3.37, 0, 0.88], [0, -1.43, 0], [1.05, 0, -1.58]]}, {"site": "O2", "mean": -1.88, "tensor": [[-0.91, 0, 0.25], [0, -1.14, 0], [0.32, 0, -3.58]]}, {"site": "O3", "mean": -1.7, "tensor": [[-1.7, -0.95, -0.44], [-0.96, -2.2, -0.42], [-0.52, -0.56, -1.21]]}], "infrared_active_frequencies_cm-1": [126, 159, 160, 214, 231, 244, 283, 292, 298, 323, 335, 354, 380, 392, 424, 465, 481, 670, 791, 813, 844], "permittivity_that_each_adds": [0.02, 0.11, 0.02, 0.1, 0.14, 0.77, 0.58, 0.63, 0.44, 0.08, 0.11, 0.05, 0.12, 0.38, 0.17, 0.02, 0.05, 0.67, 0.45, 0.3, 0.07], "other_optical_frequencies_cm-1": [171, 175, 232, 238, 249, 250, 339, 346, 432, 485, 487, 663, 761, 793, 850], "highest_polar_longitudinal_frequency_cm-1": 922}, "measured": ["Measured on MgCo2(VO4)2 (phase not stated): static permittivity 9.5 (ceramic, microwave, sintered at 900 C).", "Measured on MgCo2(VO4)2 (phase not stated): static permittivity 9.4 (ceramic, microwave frequency, sintered at 900 C)."], "structure": {"cell": {"a": 9.871, "b": 5.962, "c": 5.778, "beta": 122.76}, "sites": [["Mg", "2a", 0, 0, 0], ["Co", "4f", 0.25, 0.25, 0.5], ["V", "4i", 0.3771, 0, 0.1237], ["O", "4i", 0.2453, 0, 0.2503], ["O", "4i", 0.2647, 0, 0.7725], ["O", "8j", 0.0044, 0.2675, 0.7639]], "relaxed_in": "r²SCAN+U (U = 2.3 eV on Co and 1 eV on V)", "starting_structure": "a calculated one from the Materials Project"}, "ground_state": {"method": "r²SCAN+U", "program": "dft", "energy_above_hull_meV_per_atom": 19, "magnetic_order": "antiferromagnetic"}, "notes_on_the_results": {"notes": ["Of the 5.26 that the ions add to the mean permittivity, 0.77 comes from the vibration at 244 cm⁻¹ (kinetic energy 75% Co and 17% O), 0.67 from that at 670 cm⁻¹ (69% O and 31% V) and 0.63 from that at 292 cm⁻¹ (47% Mg, 35% O and 17% Co). The lowest vibration that adds 0.1 or more is at 159 cm⁻¹ (48% Co, 33% Mg and 11% O), and adds 0.11. The polar vibrations' mean frequency, weighted by what each adds and taken over inverse squares, is 318 cm⁻¹.", "The lowest optical vibration's kinetic energy is 93% Co, and the highest one's 96% O.", "The structure's symmetry forbids piezoelectricity.", "For comparison, the crystal was relaxed again and calculated wholly in PBEsol, with a U of 3.32 eV on Co and 2.4 eV on V. Its volume there is 0.9% smaller. Its gap on the k-mesh is then 2.31 eV. That gives a mean electronic permittivity of 5.01 and a static one of 10.5, with the lowest vibration at 128 cm⁻¹. That relaxation, and any run in PBEsol with phonons or Berry phases, count in this record's times, but not in its values.", "The remaining notes are on the crystal's structure and ground state.", "Learned potentials relaxed some other structures of this formula and put them higher, and DFT didn't calculate them, so one may still be lower."]}, "run_times": {"this_property": ["r²SCAN+U finite-difference Γ-point phonons with their ground state (26 atoms, 60 k-points, spin-polarised): 9.2 min on 16 vCPUs (AMD EPYC).", "r²SCAN+U single point with Berry-phase polarisation, 24 runs (26 atoms, 100 k-points, spin-polarised): 16 to 75 s each on 16 vCPUs (AMD EPYC), summing to 20 min.", "HSE06 single point (26 atoms, 18 k-points, spin-polarised): 4.6 min on 16 vCPUs (AMD EPYC).", "HSE06 DFPT permittivity and Born charges with their ground state (26 atoms, 18 k-points, further k-points of its own for the field's response, spin-polarised): 4.5 min on 32 vCPUs (AMD EPYC).", "PBEsol+U single point, 2 runs (26 atoms, 36 k-points, spin-polarised): 16 to 19 s each on 4 vCPUs (AMD EPYC).", "PBEsol+U single point (26 atoms, 140 k-points, spin-polarised): 19 s on 16 vCPUs (AMD EPYC).", "PBEsol+U search for the lowest filling of the orbitals (26 atoms, 12 k-points, spin-polarised, light settings): 2.2 min on 4 vCPUs (AMD EPYC).", "PBEsol+U relaxation (26 atoms, 36 k-points, spin-polarised, 6 steps): 14 s on 16 vCPUs (AMD EPYC).", "PBEsol+U single point with band energies, 2 runs (26 atoms, 140 k-points, spin-polarised): 27 s (bands at 37 k-points) and 28 s (bands at 98 k-points) on 16 vCPUs (AMD EPYC).", "PBEsol+U DFPT Γ-point phonons, permittivity and Born charges with their ground state (26 atoms, 60 k-points, 96-point k-mesh for the field's response in a reduced basis, spin-polarised): 64 min on 16 vCPUs (AMD EPYC).", "Together these used 29 vCPU-hours."]}}